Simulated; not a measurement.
{"formula": "Gd2O2Se", "space_group": "P-3m1", "property": "effective masses", "method": {"name": "r²SCAN without spin–orbit coupling or phonons, as the bare bands' conductivity masses, averaged over each edge's carriers at 300 K", "program": "The DFT code and BoltzTraP2 26.3.1", "known_error": "We have no test on magnets, whose masses depend strongly on the functional."}, "notes": ["A carrier's mass is the harmonic mean over directions.", "The distance to the next band is the least at one k-point, among the states within 0.1 eV of the edge.", "The masses are averaged over magnetic domains.", "Spin–orbit coupling on its heavy atoms can change the masses markedly.", "The moments are held in their order, which a real crystal may have lost at 300 K. Another order, even of nearly the same energy, can halve or double a heavy mass.", "The remaining notes are on the crystal's structure and ground state.", "The gap in r²SCAN is typically 20 to 30% too narrow, by our tests.", "r²SCAN can choose the wrong magnetic order, or give one to a crystal that really has none."], "caution": "The crystal's structure or ground state is in some doubt; see the notes after the results.", "structure": {"cell": {"a": 3.891, "c": 6.878}, "sites": [["Gd", "2d", "1/3", "2/3", 0.2898], ["O", "2d", "1/3", "2/3", 0.6251], ["Se", "1a", 0, 0, 0]], "relaxed_in": "r²SCAN", "starting_structure": "a measured one from the Crystallography Open Database"}, "values": {"electron_mass_mₑ": 0.9, "electron_masses_by_direction_mₑ": {"in the ab plane": 0.9, "along c": 0.91}, "electron_density_of_states_mass_mₑ": 0.9, "effective_density_of_conduction_states_at_300_K_per_cm3": 2.2e+19, "distance_to_the_next_conduction_band_of_its_spin_eV": 0.5, "hole_mass_mₑ": 0.88, "hole_masses_by_direction_mₑ": {"in the ab plane": 0.63, "along c": 4.4}, "hole_density_of_states_mass_mₑ": 2.1, "effective_density_of_valence_states_at_300_K_per_cm3": 7.8e+19, "distance_to_the_next_valence_band_of_its_spin_eV": 0.0}, "ground_state": {"method": "r²SCAN", "program": "dft", "energy_above_hull_meV_per_atom": 0, "magnetic_order": "antiferromagnetic"}, "notes_on_the_results": {"notes": ["Two bands of one spin meet at the valence top.", "The magnetic cell is twice as large as the crystal's primitive cell. That folds the bands, so the next band can be the same one, brought from another wavevector.", "The remaining notes are on the crystal's structure and ground state.", "Learned potentials relaxed some other structures of this formula and put them higher, and DFT didn't calculate them, so one may still be lower."]}, "run_times": {"this_property": ["r²SCAN single point with band energies, 5 runs (10 atoms, 288 k-points, spin-polarised): from 13 s (bands at 85 k-points) to 64 s (bands at 320 k-points) on 16 vCPUs, summing to 2.3 min.", "BoltzTraP2, band interpolation and Boltzmann transport (10 atoms, 8 bands, 600 irreducible k-points): 8 s on 4 vCPUs (Intel Xeon).", "Together these used 38 vCPU-minutes."]}}